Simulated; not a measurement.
{"formula": "Ta2Se3S", "space_group": "P-6m2", "property": "magnetic moments under pressure", "method": {"name": "r²SCAN+rVV10, from cells of slightly less and more volume with the shape and atoms relaxed, at 0 K", "program": "dft", "known_error": "In our tests of r²SCAN on three strongly magnetic metals, the net moment's fall with pressure was within 12% of the measured one in two of them, but three times too small in YFe₂, and in 29 crystals whose d ln m/d ln V was 1 or more, another meta-GGA found no magnetic order in half, and typically differed by a factor of two in the rest."}, "notes": ["Its molecules, chains or layers are only weakly bound to one another, so the modulus, and any slope per GPa, is rough.", "The values leave out spin–orbit coupling.", "The remaining notes are on the crystal's structure and ground state.", "The magnetic orders were compared without spin–orbit coupling, which is strong on Ta, and can change which is lowest.", "r²SCAN+rVV10 can give a metal moments that are too large, or that the real one lacks, and can choose the wrong order."], "caution": "The crystal's structure or ground state is in some doubt; see the notes after the results.", "structure": {"cell": {"a": 3.42, "c": 25.694}, "sites": [["Ta", "1a", 0, 0, 0], ["Ta", "1b", 0, 0, 0.5], ["Ta", "2h", "1/3", "2/3", 0.2457], ["Se", "2g", 0, 0, 0.1805], ["Se", "2g", 0, 0, 0.311], ["Se", "2h", "1/3", "2/3", 0.4348], ["S", "2h", "1/3", "2/3", 0.0595]], "relaxed_in": "r²SCAN+rVV10", "starting_structure": "a calculated one from the Alexandria database"}, "values": {"log_moment_slope_with_log_volume": 0.7, "hydrostatic_bulk_modulus_GPa": 38.3}, "ground_state": {"method": "r²SCAN+rVV10", "program": "dft", "energy_above_hull_meV_per_atom": 10, "magnetic_order": "ferromagnetic", "kind_of_order_is_decided_in_this_method": false}, "notes_on_the_results": {"notes": ["With 2% less and more volume (steps of 0.02 in ln V), and the shape and atoms relaxed, in the same magnetic order, the pressure changes by +0.86 and −0.67 GPa, which is a bulk modulus of 38.3 GPa. Each 1% of volume changes a by 0.14% and c by 0.72%.", "The integral of the spin density's size, which is 0.27 μB per atom, changes by −1.40% when squeezed and by +1.41% when stretched, so d ln m/d ln V is 0.70. The net moment changes by −0.019 and +0.019 μB per formula unit.", "The remaining notes are on the crystal's structure and ground state.", "The crystal's relaxation began in space group P3m1 with 12 atoms in the primitive cell, and ended within 0.03 Å of the higher symmetry of space group P-6m2.", "The magnetic order is undecided, since the lowest states are too close to rank with confidence."]}, "run_times": {"this_property": ["r²SCAN+rVV10 relaxation in a fixed cell, 7 runs (12 atoms, 441 k-points, spin-polarised): from 25 s (1 step) to 2.5 min (4 steps) on 16 vCPUs, summing to 7.0 min."]}}